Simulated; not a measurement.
{"formula": "Ru2VGe", "space_group": "Fm-3m", "property": "relaxed structure and ground state", "method": {"name": "BEEF-vdW", "program": "VASP 6.6.1", "in_general": "The crystal is relaxed with density functional theory in VASP, a plane-wave PAW code, using BEEF-vdW, a nonlocal van der Waals functional that was trained on molecules, solids and surfaces, with spin. DFT starts from a learned potential's guess (PET-MAD or PET-OMat) where that lies near the starting structure, and from the starting structure too where the guess goes far. A few collinear magnetic orders are tried wherever a moment survives, and the relaxation keeps the starting symmetry unless such an order lowers it. All this is at 0 K, for perfectly ordered crystals, without zero-point energy, spin–orbit coupling or a Hubbard U. VASP gives the energies, forces and stresses, and our own optimiser moves the atoms and the cell, with the stress corrected for the finite cutoff."}, "caution": "Some of these results are doubtful; see the notes after them.", "structure": {"cell": {"a": 6.039}, "sites": [["Ru", "8c", 0.25, 0.25, 0.25], ["V", "4a", 0, 0, 0], ["Ge", "4b", 0.5, 0.5, 0.5]], "relaxed_in": "BEEF-vdW", "starting_structure": "a calculated one from the Materials Project", "before_relaxation": {"space_group": "Fm-3m", "cell": {"a": 5.99}, "sites": [["Ru", "8c", 0.25, 0.25, 0.25], ["V", "4a", 0, 0, 0], ["Ge", "4b", 0.5, 0.5, 0.5]]}}, "values": {"volume_Å3_per_atom": 13.77, "density_g_per_cm3": 9.82, "formation_energy_eV_per_atom": -0.35, "band_gap_eV": 0.0, "magnetic_order": "ferromagnetic", "net_spin_moment_μB_per_formula_unit": 1.0, "largest_atomic_spin_moment_μB": 1.0}, "notes_on_the_results": {"notes": ["Relaxed Ru₂VGe: space group Fm-3m, 4 atoms in the primitive cell, 13.77 Å³ per atom, 9.82 g/cm³", "Neighbours: Ru has 4 V at 2.62 Å, 4 Ge at 2.62 Å and 6 Ru at 3.02 Å. V has 8 Ru at 2.62 Å and 6 Ge at 3.02 Å. Ge has 8 Ru at 2.62 Å and 6 V at 3.02 Å.", "Formation energy: −0.350 eV per atom, from hcp Ru (space group P6_3/mmc), bcc V (space group Im-3m) and Ge (space group Fd-3m).", "Magnetism: undecided, since the lowest states are too close to rank with confidence. One has opposed spins and no net moment, and the results here are for another, which is ferromagnetic, with a net moment of 1.00 μB per formula unit (μ₀M = 0.212 T). The moments within atomic spheres, whose radii are about 0.4 of each atom's shortest bond and so grow with it, are Ru −0.06, V 1.00 μB.", "This is the lowest state found from six collinear starts. On the structure relaxed from parallel spins, rougher runs with fewer k-points give the states these energies in meV per V, by the share of V–V pairs that are opposed: parallel, 0; 2/3 at 4.27 Å and none at 6.04 Å, +1.9; 1/3 at 4.27 Å and 1/3 at 6.04 Å, +10.8; 2/3 at 4.27 Å and 1/3 at 6.04 Å, +21. With each relaxed and with the full k-points, the best other state lies 3.3 meV per V higher. The list leaves out further states, from +30 up.", "Band gap (BEEF-vdW): none, so it is a metal. The density of states at the Fermi level, averaged over about 0.1 eV, is 0.73 per eV per atom. Its spin polarisation is 99%, in favour of the majority spin. It is on the verge of being a half-metal, and isn't counted as one: the minority spin has a gap of 0.14 eV, with the Fermi level within 0.05 eV of its lower edge."]}, "run_times": {"this_calculation": ["The learned potential PET-OMat, first guess at the structure, which DFT may not use (4 atoms): 8 s on 4 vCPUs (Intel Xeon).", "VASP, BEEF-vdW single point, 7 runs: from 22 s (4 atoms, 432 k-points, light settings) to 3.6 min (8 atoms, 1,000 k-points, spin-polarised) on 16 vCPUs, summing to 10 min.", "VASP, BEEF-vdW single point, 2 runs (16 atoms, 128 k-points, spin-polarised, light settings): 3.1 to 4.4 min each on 32 vCPUs.", "The learned potential PET-OMat, finite-difference Hessian to precondition DFT's relaxation, 3 runs: from 7 s (8 atoms) to 9 s (4 atoms) on 4 vCPUs (AMD EPYC), summing to 25 s.", "VASP, BEEF-vdW relaxation, 3 runs (spin-polarised): from 1.7 min (4 atoms, 7×7×7 k-mesh, 3 steps) to 11 min (8 atoms, 1,000 k-points, 4 steps) on 16 vCPUs (Intel Xeon), summing to 16 min.", "VASP, BEEF-vdW single point with band energies (4 atoms, 2,000 k-points, bands at 81 k-points, spin-polarised): 2.4 min on 16 vCPUs (AMD EPYC).", "Together these used 12 vCPU-hours."]}}